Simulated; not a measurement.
{"material": "perovskite CaTiO₃ with 2 K for Ca and 2 Ta for Ti in 8 formula units, with its cations in a quasi-random order, stress-free", "wanted": "its permittivity, soft modes and gap, as a capacitor's dielectric", "series": ["perovskite ATiO₃ with 2 K for A and 2 Ta for Ti in 8 formula units, with its cations in a quasi-random order, stress-free: A changes", "perovskite CaTiO₃ with n times 1 K for Ca and 1 Ta for Ti, with its cations in a quasi-random order, stress-free: the share changes", "perovskite CaTiO₃ with 2 M for Ca and 2 Ta for Ti in 8 formula units, with its cations in a quasi-random order, stress-free: M changes", "perovskite CaTiO₃ with 2 K for Ca and 2 M for Ti in 8 formula units, with its cations in a quasi-random order, stress-free: M changes", "perovskite CaTiO₃ with 2 K for Ca in 8 formula units, made neutral, with its cations in a quasi-random order, stress-free: what makes it neutral changes"], "method": "Plane-wave PAW DFT in VASP 6.6.1 (a patched build, r10), at 0 K and without spin, in a neutral periodic cell, Ca₆K₂Ti₆Ta₂O₂₄. It has a cutoff of 600 eV, mostly the GW potentials, a correction for Pulay stress, and 8 k-points, moved a quarter of a step off Γ. Its cations' order is the one in that cell whose pair correlations are nearest to a random alloy's. The learned potential PET-MAD searched for distortions from 34 shaken starts, and PBEsol relaxed its lowest 2 minima and went on from the lowest. As the cell repeats, its added K and Ta atoms form endless rows of sites under 4 Å apart. Each functional relaxed the atoms and the lattice itself, and went on downhill wherever a vibration at Γ was unstable, alone or with a strain, whose stiffness was taken from the learned potential. So only distortions with this cell's period were tried. Force constants are by central differences: along all 117 directions in PBEsol, and along the soft and polar ones (17 in r²SCAN+rVV10 and 19 in the LDA) in the others, with PBEsol's between the rest. Optical permittivities and Born charges are by perturbation theory, which VASP doesn't have for meta-GGAs. So each permittivity that is labelled r²SCAN+rVV10 has that functional's structure and forces, but PBEsol's optical part and Born charges on that structure. For fields of 1 MV/cm, the atoms are relaxed at fixed strain under the field's forces on their zero-field Born charges, with the symmetry that the field leaves. Gaps are on a finer mesh through Γ. A hybrid's is for the r²SCAN+rVV10 structure, as PBEsol's gap there plus the hybrid's change from it on a coarse mesh. The dielectric-dependent hybrid is PBE0 with its share of exact exchange set to 1 over PBEsol's mean optical permittivity there.", "definitions": "Permittivities are relative and at fixed strain, for one domain with classical ions at 0 K, and have no part from moving walls, hopping defects or carriers. a, b and c are the conventional axes of the ideal perovskite structure, as this cell deforms them. Where it shears them, values along a, b and c are along the three perpendicular directions that lie nearest to them. A mean is a third of the trace. A numerical range is for every force constant being 0.1 eV/Å² stiffer or softer, and a permittivity is given as over a value where a direction that carries a dipole is too flat to resolve. The permittivity between two fields is the change in electric displacement over the change in field, each applied to the relaxed cell. An axis's soft mode is the lowest transverse vibration that gives at least a tenth of the ions' permittivity along it, or else the one that gives most. Where several give about a tenth, a slight change in the forces can change which that is. A negative frequency is an imaginary one. A polar distortion is one that allows a polarisation which the ions on their ideal sites wouldn't, and may be only a dopant's off-centring. Shifts are from the nearest ideal sites, less the anions' mean shift. Their polarisation has no part from the electrons, and includes that of the atoms that move around a dopant or vacancy, which isn't ferroelectricity. Space groups hold within 0.012 Å, and coordinations are Hoppe's effective ones. A cell's framework is the bonds of the cations on Ti's sites, up to 1.3 times each one's mean length. The cell counts as its phase while it keeps most of the ideal framework's bonds, gains few others, and keeps roughly its shape, so it may be tilted, distorted, or rebuilt around a dopant.", "known_errors": ["Against measurements, where the first method is judged by marks that were set beforehand. In these checks alone, a cell with any polar distortion counts as having a 1/ε of 0, since none of the measured crystals is ferroelectric.", "1/ε of titanates and KTaO₃ at room temperature, in r²SCAN+rVV10, PBEsol and the LDA: 5 values are off by a mean 46%, 61% and 32%, or with signs −43%, −61% and −12% (mark 20%). That misses. Scored again afterwards, with each polar cell's own permittivity: 5 values are off by a mean 36%, 42% and 32%, or with signs −33%, −41% and −12%.", "1/ε of rutile, titanates and BaZrO₃ under 50 K, in r²SCAN+rVV10, PBEsol and the LDA: 6 values are off by a mean 32%, 49% and 31%, or with signs −27%, −49% and −2.7% (mark 20%). That misses.", "1/ε between undoped oxides or their axes, in r²SCAN+rVV10, PBEsol and the LDA: 20 changes are off by 23%, 24% and 26% of their mean size (mark 50%); the sign is right in 20, 20 and 20 of 20 (mark 80%). That passes. Scored again afterwards, with each polar cell's own permittivity: 20 changes are off by 24%, 26% and 26% of their mean size; the sign is right in 20, 19 and 20 of 20.", "1/ε with doping or alloying, in rutile, perovskites and MgO, where Al in rutile has only a sign, in r²SCAN+rVV10, PBEsol and the LDA: 7 changes are off by 132%, 122% and 136% of their mean size (mark 50%); the sign is right in 8, 5 and 7 of 10 (mark 80%). That misses. Scored again afterwards, with each polar cell's own permittivity: 7 changes are off by 62%, 72% and 63% of their mean size; the sign is right in 8, 6 and 7 of 10.", "Whether a crystal, alloy or strained film is ferroelectric when cold, in r²SCAN+rVV10, PBEsol and the LDA: it's right in 17, 15 and 17 of 19 (mark 80%). That passes.", "SrTiO₃'s permittivity between ±1 MV/cm at room temperature, from a fit that is probably extrapolated, and which of two directions in rutile a field lowers more, in r²SCAN+rVV10, PBEsol and the LDA: 1 value is off by 39%, 54% and 17%, or with signs 39%, 54% and 17% (mark 30%); the sign is right in 1, 1 and 1 of 1 (mark 100%). That misses.", "Undoped oxides' soft modes at room temperature, in r²SCAN+rVV10, PBEsol and the LDA: 11 values are off by a mean 17%, 27% and 15%, or with signs −14%, −27% and −9% (mark 15%). That misses.", "Undoped oxides' lattice constants at room temperature, in r²SCAN+rVV10, PBEsol and the LDA: 12 values are off by a mean 0.2%, 0.3% and 1.2%, or with signs −0.2%, −0.3% and −1.2% (mark 0.5%). That passes.", "Undoped oxides' optical permittivity, which for the first method is PBEsol's on its structure, in r²SCAN+rVV10, PBEsol and the LDA: 7 values are off by a mean 15%, 16% and 15%, or with signs 15%, 16% and 15% (mark 10%). That misses.", "Undoped oxides' gaps, mostly optical ones, in HSE06, the dielectric-dependent hybrid, r²SCAN+rVV10, PBEsol and the LDA: 18 values are off by a mean 8%, 6%, 29%, 42% and 40%, or with signs −2.6%, 3.0%, −29%, −42% and −40% (mark 10%); 11 changes are off by 38%, 20%, 38%, 48% and 43% of their mean size (mark 50%); the sign is right in 10, 11, 10, 9 and 10 of 11 (mark 80%). That passes.", "Undoped CaTiO₃'s permittivity in r²SCAN+rVV10 is about 290 to 590 along its axes, against a measured 170 at room temperature (quoted by Železný and others).", "A ferroelectric cell's permittivity is that of one frozen domain. So a dopant or strain that makes it more polar can lower it here, and yet raise it at room temperature, by bringing the Curie point nearer. No such permittivity has a check against measurements.", "A finer k-mesh moved a soft mode's force constant by up to 0.1 eV/Å² in rutile, anatase and SrTiO₃, which is about 3% of a permittivity of 100, and 30% of one of 1,000. Equivalent axes can differ by as much. Four cases were repeated whole on finer meshes, which moved their gaps by under 1%.", "In the first 63 repeats in Quantum ESPRESSO, with other potentials, PBEsol's 1/ε differed by a median 3%. Soft crystals differed more: KTaO₃'s permittivity was about 330 here and 2,500 there, and BaO's 109 and 75.", "A doped cell is one arrangement, and not an average over them. So the arrangement, and the cell's shape, can decide the sign of a change, and of a trend with the share.", "The learned potential slightly favours polar forms. Of the first 135 cells that were searched again from another seed, two ended lower, by 1 and 4 meV per formula unit. "], "doubts": ["Some of these results are doubtful; see the notes after them."], "static_permittivity_along_a_b_c": {"r²SCAN+rVV10": [50.8, 127, 127], "PBEsol": [43.9, 139, 139], "LDA": [49.6, 105, 105]}, "principal_static_permittivities": {"r²SCAN+rVV10": [49.3, 127, 129], "PBEsol": [42.9, 139, 140], "LDA": [48.8, 104, 106]}, "optical_permittivity_along_a_b_c": {"PBEsol on the r²SCAN+rVV10 structure": [5.46, 5.83, 5.83], "PBEsol": [5.38, 5.8, 5.8], "LDA": [5.56, 5.89, 5.89]}, "along c (the most polarisable axis in PBEsol)": {"static_permittivity's_numerical_range": {"r²SCAN+rVV10": [119, 136], "PBEsol": [129, 151], "LDA": [99.6, 111]}, "permittivity_between_fields_of_±1_MV_per_cm": {"r²SCAN+rVV10": 114, "PBEsol": 120, "LDA": 97.3}, "polarisation_gained_in_each_field_uC_per_cm2": {"r²SCAN+rVV10": [11.16, 8.81], "PBEsol": [11.68, 9.31], "LDA": [8.94, 8.11]}, "energy_stored_in_each_field_J_per_cm3": {"r²SCAN+rVV10": [5.29, 4.06], "PBEsol": [5.47, 4.21], "LDA": [4.35, 3.85]}}, "soft_mode_along_a_b_c_per_cm": {"r²SCAN+rVV10": [75, 97, 97], "PBEsol": [79, 90, 90], "LDA": [75, 99, 99]}, "its_share_of_the_ions'_permittivity": {"r²SCAN+rVV10": [0.37, 0.16, 0.16], "PBEsol": [0.23, 0.24, 0.24], "LDA": [0.31, 0.1, 0.1]}, "the_cell's_lowest_and_highest_optical_vibration_per_cm": {"PBEsol": [79, 871]}, "gap_eV": {"r²SCAN+rVV10": 2.76, "PBEsol": 2.38, "LDA": 2.36, "HSE06": 3.91, "dielectric-dependent hybrid": 3.96}, "dielectric-dependent_hybrid's_share_of_exact_exchange": 0.175, "space_group": {"r²SCAN+rVV10": "Cc, with a polar distortion", "PBEsol": "Cc, with a polar distortion", "LDA": "Cc, with a polar distortion"}, "a_b_c_A": {"r²SCAN+rVV10": [3.878, 3.859, 3.859], "PBEsol": [3.885, 3.854, 3.854], "LDA": [3.833, 3.819, 3.819]}, "angles_deg": {"r²SCAN+rVV10": [90.1, 90.0, 90.0], "PBEsol": [90.1, 90.0, 90.0], "LDA": [90.0, 90.0, 90.0]}, "volume_per_formula_unit_A3": {"r²SCAN+rVV10": 57.75, "PBEsol": 57.71, "LDA": 55.92}, "mean_polar_shift_of_Ti_along_a_b_c_A": {"r²SCAN+rVV10": [-0.148, 0.007, -0.007], "PBEsol": [-0.163, 0.006, -0.006], "LDA": [-0.142, 0.002, -0.002]}, "mean_angle_at_the_anions_that_join_octahedra_deg": {"r²SCAN+rVV10": 158.1, "PBEsol": 157.4, "LDA": 156.8}, "what_explains_them_in_r²SCAN+rVV10": {"by_element": {"K": {"mean_bond_A": 2.768, "shortest_bond_A": 2.554, "coordination": 10.6, "largest_shift_A": 0.06, "mean_PBEsol_born_charge_along_a_b_c_e": [1.15, 1.19, 1.19]}, "Ca": {"mean_bond_A": 2.491, "shortest_bond_A": 2.33, "coordination": 8.0, "largest_shift_A": 0.36, "mean_PBEsol_born_charge_along_a_b_c_e": [2.55, 2.47, 2.47]}, "Ti": {"mean_bond_A": 1.942, "shortest_bond_A": 1.812, "coordination": 5.6, "largest_shift_A": 0.17, "mean_PBEsol_born_charge_along_a_b_c_e": [6.03, 6.78, 6.78]}, "Ta": {"mean_bond_A": 1.975, "shortest_bond_A": 1.944, "coordination": 5.9, "largest_shift_A": 0.08, "mean_PBEsol_born_charge_along_a_b_c_e": [7.3, 7.81, 7.81]}, "O": {"largest_shift_A": 0.5, "mean_PBEsol_born_charge_along_a_b_c_e": [-2.85, -3.06, -3.06]}}, "framework's_bonds": {"ideal": 48, "lost": 0, "new": 0}, "valence_edge": {"over_the_mean_potential_at_the_oxygen_cores_eV": 122.12, "elements'_shares": {"O": 0.96}}, "conduction_edge": {"over_the_mean_potential_at_the_oxygen_cores_eV": 124.88, "elements'_shares": {"Ti": 0.82, "Ta": 0.12}}}, "changes": {"from": "perovskite CaTiO₃, stress-free", "1000 over the mean static permittivity": {"r²SCAN+rVV10": 7.8, "PBEsol": 9.1, "LDA": 6.4, "methods_agree_on_the_sign": "yes", "note": "In PBEsol this change is only an estimate, since a direction in the cell that it's compared with is too flat to resolve. With a force constant of 0.02 eV/Å² there, 1000 over that cell's permittivity is 0.2, but it could be from 0 to 0.9."}, "the permittivity between fields of ±1 MV/cm along the most polarisable axis": {"r²SCAN+rVV10": -77.0, "PBEsol": -88.0, "LDA": -51.7, "methods_agree_on_the_sign": "yes"}, "the gap, in eV": {"r²SCAN+rVV10": -0.08, "PBEsol": -0.05, "LDA": -0.06, "HSE06": -0.06, "dielectric-dependent hybrid": 0.1, "methods_agree_on_the_sign": "no"}}, "r²SCAN+rVV10_structure": {"cell_A": [[7.756, -0.002, 0.002], [-0.002, 7.718, -0.003], [0.002, -0.003, 7.718]], "fractional_positions": {"K": "0.0087 0.9937 0.0060; 0.5087 0.9940 0.0063", "Ca": "0.9938 0.9889 0.4872; 0.9637 0.5108 0.0127; 0.9789 0.5114 0.4891; 0.4637 0.9873 0.4892; 0.4938 0.5128 0.0111; 0.4789 0.5109 0.4886", "Ti": "0.2371 0.2563 0.2481; 0.2412 0.7468 0.2432; 0.2374 0.7402 0.7498; 0.7374 0.2502 0.2598; 0.7412 0.7568 0.2532; 0.7371 0.7519 0.7437", "Ta": "0.2473 0.2522 0.7524; 0.7473 0.2476 0.7478", "O": "0.2915 0.2424 0.0001; 0.0077 0.2871 0.2160; 0.2303 0.0005 0.2840; 0.2133 0.2871 0.5012; 0.0039 0.3001 0.7904; 0.2171 0.0006 0.7159; 0.2765 0.7528 0.9998; 0.0050 0.7143 0.2334; 0.2940 0.4990 0.2362; 0.2298 0.7194 0.5013; 0.0078 0.6966 0.7705; 0.3150 0.4992 0.7622; 0.7171 0.2841 0.9994; 0.5078 0.2295 0.3034; 0.7765 0.0002 0.2472; 0.8150 0.2378 0.5008; 0.5039 0.2096 0.6999; 0.7915 0.9999 0.7576; 0.7303 0.7160 0.9995; 0.5050 0.7666 0.2857; 0.7298 0.4987 0.2806; 0.7940 0.7638 0.5010; 0.5077 0.7840 0.7129; 0.7133 0.4988 0.7129"}}, "notes_on_the_results": {"doubts": ["In r²SCAN+rVV10, PBEsol and the LDA the cell is polar, so its permittivity may be a frozen ferroelectric's, and far from that at room temperature."]}, "run_times": ["a search with the learned potential PET-MAD, 3 runs (20 to 40 atoms): 93 to 193 s each on 16 vCPUs (AMD EPYC).", "PBEsol relaxation in VASP, 3 runs (40 atoms): 264 to 530 s each on 32 vCPUs (AMD EPYC, Intel Xeon).", "PBEsol forces on displaced atoms in VASP, 7 runs (40 atoms): 1,172 to 2,023 s each on 32 vCPUs (AMD EPYC, Intel Xeon).", "r²SCAN+rVV10 relaxation in VASP (40 atoms): 885 s on 32 vCPUs (Intel Xeon).", "PBEsol permittivity and Born charges by perturbation theory in VASP, 2 runs (40 atoms): 1,377 to 1,672 s each on 32 vCPUs (AMD EPYC).", "r²SCAN+rVV10 forces on displaced atoms in VASP, 4 runs (40 atoms): 703 to 1,060 s each on 32 vCPUs (AMD EPYC).", "r²SCAN+rVV10 relaxation under constant forces in VASP, 4 runs (40 atoms): 713 to 1,713 s each on 32 vCPUs (AMD EPYC, Intel Xeon).", "r²SCAN+rVV10 levels on a fine mesh in VASP (40 atoms): 855 s on 32 vCPUs (AMD EPYC).", "PBEsol relaxation under constant forces in VASP, 2 runs (40 atoms): 450 to 683 s each on 32 vCPUs (AMD EPYC).", "PBEsol levels on a fine mesh in VASP, 2 runs (40 atoms): 678 to 780 s each on 32 vCPUs (AMD EPYC).", "LDA relaxation in VASP (40 atoms): 482 s on 32 vCPUs (Intel Xeon).", "LDA forces on displaced atoms in VASP, 3 runs (40 atoms): 507 to 981 s each on 32 vCPUs (AMD EPYC).", "LDA permittivity and Born charges by perturbation theory in VASP (40 atoms): 2,232 s on 32 vCPUs (AMD EPYC).", "LDA relaxation under constant forces in VASP, 2 runs (40 atoms): 272 to 407 s each on 32 vCPUs (AMD EPYC, Intel Xeon).", "LDA levels on a fine mesh in VASP (40 atoms): 777 s on 32 vCPUs (AMD EPYC).", "HSE06 single point in VASP, 3 runs (20 to 40 atoms): 420 to 2,800 s each on 32 vCPUs (AMD EPYC).", "dielectric-dependent hybrid single point in VASP (40 atoms): 1,214 s on 32 vCPUs (AMD EPYC).", "PBEsol relaxation in VASP, 4 runs (20 atoms): 103 to 516 s each on 16 vCPUs (AMD EPYC, Intel Xeon).", "PBEsol forces on displaced atoms in VASP, 3 runs (20 atoms): 520 to 636 s each on 16 vCPUs (AMD EPYC).", "r²SCAN+rVV10 relaxation in VASP, 2 runs (20 atoms): 527 to 630 s each on 16 vCPUs (AMD EPYC, Intel Xeon).", "PBEsol permittivity and Born charges by perturbation theory in VASP, 2 runs (20 atoms): 509 to 872 s each on 16 vCPUs (AMD EPYC).", "r²SCAN+rVV10 forces on displaced atoms in VASP, 5 runs (20 atoms): 498 to 1,066 s each on 16 vCPUs (AMD EPYC, Intel Xeon).", "LDA relaxation in VASP, 2 runs (20 atoms): 141 to 279 s each on 16 vCPUs (AMD EPYC).", "LDA forces on displaced atoms in VASP, 4 runs (20 atoms): 144 to 623 s each on 16 vCPUs (AMD EPYC).", "PBEsol levels on a fine mesh in VASP, 2 runs (20 atoms): 107 to 189 s each on 16 vCPUs (AMD EPYC, Intel Xeon)."]}